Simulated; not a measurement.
{"formula": "In3GaO6", "space_group": "Ia-3", "property": "point defect", "of": {"defect": "In on Ga's site"}, "method": {"name": "HSE06 supercell at one k-point, with the atoms held where r²SCAN left them after a search in PBEsol, and corrected for its size", "program": "VASP 6.6.1, with our DFT code for the band gap and the permittivities, and pydefect 0.10.1 for the correction", "known_error": "This sort of defect wasn't checked systematically, but donors' levels deeper than 0.1 eV were 0.3 eV from measured ones on average, and anion vacancies' 0.5 eV."}, "notes": ["An electron that might trap itself beside it wasn't sought.", "The remaining notes are on the crystal's structure and ground state.", "The gap of an oxide of Zn, Cd, In or tetravalent Sn in r²SCAN is often half the real one."], "caution": "Some of these results are doubtful; see the notes after them.", "values": {"stable_charges": null, "transition_levels": null}, "structure": {"cell": {"a": 9.935}, "sites": [["In", "24d", 0.2864, 0, 0.25], ["Ga", "8a", 0, 0, 0], ["O", "48e", 0.0868, 0.1331, 0.6291]], "relaxed_in": "r²SCAN", "starting_structure": "an ordered model of a disordered alloy, made by putting other elements into a structure from the Materials Project or the Crystallography Open Database and relaxing it with the learned potential PET-OMat"}, "ground_state": {"method": "r²SCAN", "program": "our DFT code", "energy_above_hull_meV_per_atom": 39, "magnetic_order": "none"}, "notes_on_the_results": {"notes": ["Charges from +2 to −2 were calculated, in a supercell of 80 atoms whose images lie 9.9 Å apart. There, at one mean-value k-point, away from Γ, VASP relaxed 13 defect structures with PBEsol, and then, with r²SCAN, the best at each charge that the defect held. A relaxation stops, often at its first step in the second functional, once it is predicted to gain under 4 meV more in the first or 8 meV in the second, and that gain is counted. One that runs out of steps may have up to 50 meV left. The size correction (after Kumagai and Oba) uses a static permittivity of 11.2.", "VASP then ran HSE06 on two of the defect's structures and on the perfect cell, with the atoms held. Those are the states that were stable in r²SCAN or might become so, and the hybrid hasn't tested any other charge. The valence-band top is the perfect cell's highest level, moved by r²SCAN's step from its k-point to the true top, and the gap of 2.7 eV is HSE06's by our DFT code.", "Its levels in HSE06 aren't settled, since the study in r²SCAN, with self-interaction taken out, traps a hole on it, and the hybrid binds it less than that study does, and by under 0.6 eV if at all, on a structure from that study.", "Counting from the valence-band top, the study from r²SCAN's energies, in the same gap, has (+1/0) at 0.39 eV. That study's energy at a charge of +1 isn't plain r²SCAN's, whose self-interaction tends to spread a carrier. The trapped hole's energy is taken from its orbital, as calculated in the same structure without that carrier. Not all of that study's levels are settled.", "These further numbers aren't settled. By HSE06's own states, at +1 and 0, (+1/0) lies 0.13 eV above the valence-band top.", "The remaining notes are on the crystal's structure and ground state.", "Another structure of this formula, one from Alexandria in space group R-3, lies 19 meV per atom below the crystal."]}, "run_times": {"this_property": ["Our DFT code, r²SCAN single point (40 atoms, 3×3×3 k-mesh): 15 s on 4 vCPUs (Intel Xeon Platinum 8259CL).", "Our DFT code, HSE06 single point with band energies (40 atoms, 3×3×3 k-mesh, bands at 2 k-points): 2.5 min on 16 vCPUs (AMD EPYC).", "Our DFT code, r²SCAN single point with band energies (40 atoms, 32 k-points, bands at 4 k-points): 28 s on 4 vCPUs (AMD EPYC).", "Our DFT code, r²SCAN DFPT Γ-point phonons, permittivity and Born charges with their ground state (40 atoms, 32 k-points, 32-point k-mesh for the density and further k-points of its own for the field's response): 2.5 min on 16 vCPUs (AMD EPYC).", "pydefect, finite-size charge corrections, 17 runs: 2 to 4 s each on 4 vCPUs (AMD EPYC), summing to 49 s.", "Its runs, timed or not, include those on the perfect crystal, and the semilocal search for the defect's structures."]}}